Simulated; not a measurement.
{"formula": "Bi2ZnO4", "space_group": "C2/m", "property": "Seebeck coefficient against doping and temperature", "of": {"carriers": "electrons"}, "method": {"name": "Boltzmann equation at a constant relaxation time, on r²SCAN's bands with spin–orbit coupling", "program": "The DFT code and BoltzTraP2 26.3.1", "known_error": "In our only tests with gaps over 1 eV in r²SCAN, on three oxides and TiCoSb, whose gaps reach 2.2 eV, it fell short of all 14 measured coefficients, typically by a third."}, "notes": ["BoltzTraP2 interpolated the bands from 319 k-points that symmetry leaves distinct, and misses further points near the edges by about 1 meV.", "Each mass is that of one parabolic band with as many electrons and the same conductivity or Seebeck coefficient.", "The values without an axis are for grains of all orientations side by side. In so low a symmetry the axes are the conductivity's principal ones, which are found anew at each doping and temperature.", "While one sign of carrier conducts, the coefficient depends on how the relaxation time changes with energy, and not on its length. The second set of values has scattering in proportion to the density of states, which in doped crystals missed measurements by more, nearly always falling short, and sometimes had the wrong sign.", "Doping only moves the Fermi level in the static crystal's bands, which is crude at 10²¹ per cm³. Phonon drag and polarons are left out, and whether the crystal can be so doped or so heated isn't calculated.", "The remaining notes are on the crystal's structure and ground state.", "The gap of an oxide of Zn, Cd, In or tetravalent Sn in r²SCAN is often half the real one."], "caution": "Some of these results are doubtful; see the notes after them.", "structure": {"cell": {"a": 10.321, "b": 3.416, "c": 6.657, "beta": 116.09}, "sites": [["Bi", "4i", 0.2024, 0, 0.7278], ["Zn", "2a", 0, 0, 0], ["O", "4i", 0.1691, 0, 0.2997], ["O", "4i", 0.376, 0, 0.0575]], "relaxed_in": "r²SCAN", "starting_structure": "a calculated one from the Materials Project"}, "values": {"net_doping_per_cm3": [1e+18, 1e+19, 1e+20, 1e+21], "seebeck_coefficient_microvolt_per_K": {"300 K": [-461, -267, -106, -26], "600 K": [-558, -361, -177, -56], "900 K": [-614, -417, -227, -86]}, "seebeck_coefficient_with_scattering_by_density_of_states_microvolt_per_K": {"300 K": [-405, -214, -68, -5], "600 K": [-501, -305, -130, -12], "900 K": [-556, -359, -173, -25]}, "seebeck_coefficient_by_axis_microvolt_per_K": {"best conducting": {"300 K": [-461, -268, -105, -27], "600 K": [-555, -358, -173, -58], "900 K": [-608, -411, -220, -87]}, "second": {"300 K": [-463, -270, -108, -21], "600 K": [-561, -364, -180, -48], "900 K": [-618, -421, -230, -77]}, "third": {"300 K": [-448, -254, -96, -40], "600 K": [-554, -358, -183, -81], "900 K": [-630, -434, -250, -118]}}, "conductivity_over_relaxation_time_1e18_per_ohm_m_s": {"300 K": [0.046, 0.46, 4.5, 38], "600 K": [0.044, 0.44, 4.3, 37], "900 K": [0.043, 0.43, 4.2, 36]}, "conductivity_over_relaxation_time_by_axis_1e18_per_ohm_m_s": {"best conducting": {"300 K": [0.067, 0.66, 6.4, 55], "600 K": [0.064, 0.63, 6.2, 54], "900 K": [0.06, 0.6, 5.8, 52]}, "second": {"300 K": [0.061, 0.61, 6.0, 48], "600 K": [0.06, 0.6, 5.9, 47], "900 K": [0.059, 0.58, 5.8, 45]}, "third": {"300 K": [0.011, 0.11, 0.92, 11], "600 K": [0.0097, 0.096, 0.91, 11], "900 K": [0.0095, 0.095, 0.94, 11]}}, "fermi_level_above_the_conduction_band_bottom_eV": {"300 K": [-0.07, -0.01, 0.09, 0.4], "600 K": [-0.2, -0.08, 0.07, 0.39], "900 K": [-0.36, -0.17, 0.02, 0.37]}, "conductivity_mass_in_electron_masses": {"300 K": [0.61, 0.61, 0.63, 0.74], "600 K": [0.64, 0.64, 0.65, 0.76], "900 K": [0.66, 0.66, 0.67, 0.78]}, "seebeck_mass_in_electron_masses": {"300 K": [0.78, 0.78, 0.83, 0.86], "600 K": [0.82, 0.83, 0.84, 0.95], "900 K": [0.85, 0.85, 0.87, 1.0]}, "highest_power_factor_over_relaxation_time_1e10_W_per_m_K2_s": {"300 K": 5.0, "600 K": 14, "900 K": 27}, "doping_at_that_power_factor_per_cm3": {"300 K": 8e+19, "600 K": 2e+20, "900 K": 1e+21}, "seebeck_coefficient_at_that_power_factor_microvolt_per_K": {"300 K": -119, "600 K": -133, "900 K": -86}, "with_a_coefficient_of_at_least_100_microvolt_per_K": {"highest_power_factor_over_relaxation_time_1e10_W_per_m_K2_s": {"900 K": 27}, "doping_at_that_power_factor_per_cm3": {"900 K": 4e+20}, "seebeck_coefficient_at_that_power_factor_microvolt_per_K": {"900 K": -123}}, "gap_of_these_bands_eV": 2.14}, "ground_state": {"method": "r²SCAN", "program": "dft", "energy_above_hull_meV_per_atom": 61, "magnetic_order": "none"}, "notes_on_the_results": {"notes": ["The bands have a gap of 2.14 eV, against a gap of 2.23 eV without spin–orbit coupling.", "Within 0.3 eV of their bottom, the conduction bands have minima at the zone-boundary point k = (1, 0, 0) (one valley). Here k is in the reciprocal axes of the conventional cell. Valleys with a barrier of under 15 meV between them count as one.", "The highest power factor is sought among the dopings of 10¹⁷ to 10²¹ per cm³ that give the coefficient the carriers' own sign, and leave the Fermi level within 0.5 eV of the gap. At 900 K it is still rising at one of those limits. At 900 K its coefficient is under 100 μV/K in size, so the carriers' own conduction of heat would leave a poor thermoelectric.", "The remaining notes are on the crystal's structure and ground state.", "The crystal's relaxation began in space group P-1 with 14 atoms in the primitive cell, and ended within 0.03 Å of the higher symmetry of space group C2/m.", "Another structure of this formula, one built by analogy with a form of ZnSb₂O₄, in space group P4_2/mbc, lies 12 meV per atom below the crystal."]}, "run_times": {"this_property": ["r²SCAN+SOC single point with band energies, 3 runs (7 atoms, 108 k-points): from 11 s (bands at 81 k-points) to 28 s (bands at 125 k-points) on 16 vCPUs (Intel Xeon), summing to 51 s.", "BoltzTraP2, band interpolation and Boltzmann transport (7 atoms, 5 bands, 319 irreducible k-points): 7 s on 4 vCPUs (AMD EPYC).", "BoltzTraP2, band interpolation and search for valleys (7 atoms, 5 bands, 319 irreducible k-points): 6 s on 4 vCPUs (AMD EPYC).", "Together these used 14 vCPU-minutes."]}}